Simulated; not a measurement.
{"formula": "Cd(NO3)2·4H2O", "space_group": "Fdd2", "property": "Bader charges", "method": {"name": "r²SCAN+rVV10, with Bader's analysis of the density", "program": "our DFT code", "known_error": "In our tests on over 100 crystals, our DFT code's and VASP's mean charges of an element differed by 0.01 e in the median, and by about 0.3 e at most, in perchlorates, where our DFT code's match a calculation with all the electrons."}, "notes": ["Sites are numbered by element in the order of the structure's list, and are given only where an element's atoms differ by 0.05 e or more.", "A Bader charge is not an oxidation state: in a salt it's usually smaller, and in an alloy it also counts how the atoms share the space.", "Our own script averages the atoms' charges, and gives any maximum of the density on a bond between two like atoms of a non-metal or metalloid to those atoms.", "The remaining notes are on the crystal's structure and ground state.", "In a crystal of molecules, the gap in r²SCAN+rVV10 was typically 35 to 45% narrower than by G₀W₀ in our tests."], "values": {"mean_charges_e": {"N": 0.9, "H": 0.64, "Cd": 1.45, "O": -0.83}, "charges_of_unlike_sites_e": {"O1": -1.23, "O2": -0.54, "O3": -1.24, "O4": -0.58, "O5": -0.59}, "mean_basin_volumes_Å3": {"N": 5.5, "H": 1.7, "Cd": 13.8, "O": 15.2}}, "structure": {"cell": {"a": 5.696, "b": 25.189, "c": 10.63}, "sites": [["N", "16b", 0.091, 0.1622, 0], ["H", "16b", 0.0102, 0.1909, 0.6962], ["H", "16b", 0.0405, 0.2486, 0.2182], ["H", "16b", 0.1, 0.2998, 0.8762], ["H", "16b", 0.108, 0.1633, 0.3394], ["Cd", "8a", 0, 0, 0.2534], ["O", "16b", 0.0109, 0.2754, 0.1534], ["O", "16b", -0.0002, 0.3791, 0.2542], ["O", "16b", 0.0645, 0.2009, 0.3475], ["O", "16b", 0.0958, 0.3434, 0.5623], ["O", "16b", 0.1115, 0.2035, 0.9335]], "relaxed_in": "r²SCAN+rVV10", "starting_structure": "a calculated one from the Materials Project"}, "ground_state": {"method": "r²SCAN+rVV10", "program": "our DFT code", "energy_above_hull_meV_per_atom": 0, "magnetic_order": "none"}, "run_times": {"this_property": ["Our DFT code, r²SCAN+rVV10 single point with Bader charges (42 atoms, 120 k-points): 21 s on 16 vCPUs (AMD EPYC)."]}}